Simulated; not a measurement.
{"formula": "V2(PO4)3", "space_group": "P-1", "property": "relaxed structure and formation energy", "method": {"name": "r²SCAN+U (U = 1 eV on V)", "program": "dft", "known_error": "On oxides and halides with a U in our tests, it missed measured formation enthalpies by 0.03 eV per atom and volumes by 1% on average. Its competing phases and elements may have used any of our builds. Put on one zero, their energies agreed within 0.13 meV per atom in nine of ten, but about one magnetic run in fifty ended in another state."}, "notes": ["A learned potential took the relaxation's first steps, and DFT finished it. No distortion of lower symmetry was looked for, except any that an order of spins or orbitals brings, so the crystal may be unstable against one.", "The hull is built from a list of measured and predicted phases of these elements, in the same method. Most of those were relaxed by a learned potential and then loosely by DFT, which in a few left the potential's cell as it was.", "The energies of the metals with a U, and of O₂, F₂ and Cl₂, each have a shift that is fitted to measured formation enthalpies.", "A label such as V1 counts that element's sites, in the structure's order.", "The formation energy is relative to V's fitted energy, black P (measured enthalpies usually start from red P or else from white P, which lies higher) and O₂'s fitted energy.", "The relaxed crystal is itself among the listed phases, one from the Materials Project.", "In our tests on six oxides and oxyhalides of Ti or V with one d electron, the gap in r²SCAN with a U was 0.1 to 0.7 eV too narrow in three, but about 0.8 too wide in the three whose measured gaps are only 0.1 to 0.2 eV.", "r²SCAN+U can choose the wrong magnetic order, or give one to a crystal that really has none.", "A U can give moments to a compound with one d electron that really has none, as it does the metal SrVO₃, and VO₂, whose ions really pair."], "caution": "Some of these results are doubtful; see the notes after them.", "structure": {"cell": {"a": 8.286, "b": 8.318, "c": 8.601, "alpha": 61.39, "beta": 61.51, "gamma": 60.27}, "sites": [["V", "2i", 0.1398, 0.1332, 0.0838], ["V", "2i", 0.354, 0.3627, 0.4272], ["P", "2i", 0.0235, 0.4673, 0.2538], ["P", "2i", 0.2489, 0.9702, 0.7509], ["P", "2i", 0.4685, 0.7507, 0.2512], ["O", "2i", 0.0088, 0.3637, 0.9224], ["O", "2i", 0.0917, 0.9044, 0.7714], ["O", "2i", 0.0992, 0.2741, 0.2171], ["O", "2i", 0.1618, 0.5298, 0.5807], ["O", "2i", 0.1871, 0.4676, 0.2918], ["O", "2i", 0.1932, 0.992, 0.9402], ["O", "2i", 0.2315, 0.1653, 0.5984], ["O", "2i", 0.2684, 0.9107, 0.235], ["O", "2i", 0.3736, 0.1846, 0.9252], ["O", "2i", 0.4476, 0.813, 0.716], ["O", "2i", 0.4763, 0.5585, 0.265], ["O", "2i", 0.4882, 0.7436, 0.4227]], "relaxed_in": "r²SCAN+U (U = 1 eV on V)", "before_relaxation": {"source": "a calculated one from the Alexandria database", "space_group": "P-1", "cell": {"a": 8.433, "b": 8.463, "c": 8.733, "alpha": 61.3, "beta": 61.54, "gamma": 60.25}, "sites": [["V", "2i", 0.141, 0.1357, 0.0789], ["V", "2i", 0.3547, 0.3617, 0.428], ["P", "2i", 0.025, 0.4667, 0.2537], ["P", "2i", 0.2491, 0.9683, 0.7507], ["P", "2i", 0.4673, 0.7511, 0.251], ["O", "2i", 0.0065, 0.362, 0.9203], ["O", "2i", 0.0866, 0.9116, 0.7732], ["O", "2i", 0.0922, 0.2785, 0.2155], ["O", "2i", 0.1571, 0.5275, 0.5807], ["O", "2i", 0.1911, 0.461, 0.2895], ["O", "2i", 0.1989, 0.9923, 0.9363], ["O", "2i", 0.2409, 0.1581, 0.5948], ["O", "2i", 0.2729, 0.9152, 0.2322], ["O", "2i", 0.3712, 0.1918, 0.923], ["O", "2i", 0.4404, 0.805, 0.7214], ["O", "2i", 0.4687, 0.5637, 0.2651], ["O", "2i", 0.4885, 0.7399, 0.4224]]}}, "values": {"formation_energy_eV_per_atom": -2.41, "energy_above_hull_meV_per_atom": 25, "band_gap_eV": 0.75, "gap_is_direct": false, "least_direct_gap_eV": 0.76, "density_g_per_cm3": 2.99, "volume_Å3_per_atom": 12.62, "magnetic_order": "ferromagnetic", "kind_of_order_is_decided_in_this_method": false, "net_moment_μB_per_formula_unit": 1.0, "dimensions_of_bonding": 3, "is_polar": false, "nearest_neighbours_Å": {"P–O": 1.51, "V–O": 1.81}, "neighbours": {"V1": "6 O at 1.81 to 1.90 Å [VO₆ octahedron]", "V2": "6 O at 1.84 to 1.95 Å [VO₆ octahedron]", "P1, P2 and P3": "4 O at 1.51 to 1.56 Å", "O1, O2, O3, O4, O5, O6, O7, O8, O9, O10, O11 and O12": "1 P at 1.51 to 1.56 Å and 1 V at 1.81 to 1.95 Å (P–O–V 138 to 161°)"}, "lowest_mixture_of_other_formulas": [{"formula": "VP2O7", "space_group": "P-1", "share_of_atoms": 0.588, "formation_energy_eV_per_atom": -2.462, "structure_is_from": "Alexandria"}, {"formula": "VO(PO4)", "space_group": "P4/n", "share_of_atoms": 0.412, "formation_energy_eV_per_atom": -2.397, "structure_is_from": "the Materials Project"}], "energy_above_that_mixture_meV_per_atom": 25}, "measured": ["Measured on V2P3O12 (P21/c): volume 12.20 Å³/atom (diffraction)."], "notes_on_the_results": {"notes": ["Through its 6 O, each V shares corners with 6 P. Through its 4 O, each P shares corners with 4 V.", "Another structure of this formula, one from the Materials Project in space group P2_1/c, lies 1 meV per atom above the crystal, which counts as a tie, and its volume is about 5% smaller.", "The magnetic order is undecided, since the lowest states are too close to rank with confidence.", "Occupations of the d shells' natural orbitals, out of 1 for each spin, with U = 1 eV on V: V1, majority 0.34 × 2, 0.30, 0.29, 0.28 and minority 0.34, 0.33, 0.28, 0.27 × 2; V2, majority 0.97, 0.32, 0.27, 0.23, 0.22 and minority 0.29, 0.26, 0.18, 0.17, 0.11.", "The electrons with a U may settle in several states, and this is the lowest that a search found in this cell.", "The band gap is indirect, from the zone-boundary point k = (0.5, 0.5, 0) to a point near k = (0.22, 0.3, −0.04). At their nearest, the two edges' k-points lie 0.24 Å⁻¹ apart. Both edges of the gap belong to the majority spin. The least direct gap within one spin lies at the zone-boundary point k = (0, 0, 0.5). Here k is in the reciprocal axes of the conventional cell."]}, "run_times": {"relaxation_and_ground_state": ["The learned potential PET-OMat, first guess at the structure, which DFT may not use (34 atoms): 17 s on 4 vCPUs (AMD EPYC).", "r²SCAN+U single point, 25 runs: from 9 s (34 atoms, 3×3×3 k-mesh, spin-polarised, light settings) to 83 s (34 atoms, 192 k-points, spin-polarised) on 16 vCPUs (AMD EPYC), summing to 13 min.", "r²SCAN+U search for the lowest filling of the orbitals, 2 runs (34 atoms, 8 k-points, spin-polarised, light settings): 33 s to 1.9 min each on 4 vCPUs (AMD EPYC).", "r²SCAN+U relaxation, 7 runs: from 53 s (34 atoms, 120 k-points, spin-polarised, 2 steps) to 2.0 min (68 atoms, 60 k-points, spin-polarised, 2 steps) on 16 vCPUs (AMD EPYC), summing to 9.8 min.", "r²SCAN+U single point with band energies, 2 runs (34 atoms, 120 k-points, spin-polarised): 92 s (bands at 230 k-points) and 93 s (bands at 113 k-points) on 16 vCPUs (AMD EPYC).", "Together these used 7.1 vCPU-hours."]}}